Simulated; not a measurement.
{"material": "amorphous Ni₄₄Au₃₁B₁₈P₇", "nominal_atomic_percent": {"Au": 31.0, "B": 18.0, "Ni": 44.0, "P": 7.0}, "how_its_cells_were_made": "The learned potential PET-MAD-S 1.6 cooled 6 melts of about 100 atoms (starting temperature 3500 to 3900 K) at 97 to 110 K/ps, with its pressure corrected to DFT's, to 45% of their starting temperature, and then to 300 K in a few ps. VASP, in r²SCAN at one k-point, without spin, then relaxed each glass's atoms and volume at 0 K. So fast a quench leaves more disorder than a real glass has, and the composition may really crystallise or unmix.", "cell": "Number 4 of 6. One cell's values scatter about the glass's.", "atoms_in_the_cell": {"Au": 31, "B": 18, "Ni": 44, "P": 7}, "structure": {"method": "A learned potential's quench, relaxed in r²SCAN by VASP.", "cubic_cell_side_angstrom": 10.779, "positions_angstrom": {"Au": [[4.57, 0.07, 6.97], [2.19, 2.68, 5.24], [10.47, 3.95, 5.98], [3.74, 7.69, 3.57], [7.65, 1.66, 0.02], [9.91, 5.32, 3.55], [7.76, 5.25, 6.0], [6.04, 4.0, 8.98], [8.1, 2.71, 7.19], [10.25, 10.56, 3.37], [7.7, 7.66, 4.38], [8.92, 3.43, 1.75], [5.54, 3.29, 0.94], [5.07, 6.04, 1.94], [8.92, 3.87, 9.59], [10.47, 1.17, 0.9], [1.86, 5.7, 4.13], [7.27, 5.4, 0.43], [8.11, 0.18, 5.21], [10.15, 7.33, 5.62], [8.4, 2.9, 4.43], [1.17, 4.13, 1.87], [5.82, 10.39, 0.04], [5.51, 2.59, 6.06], [8.69, 9.83, 1.1], [1.76, 6.31, 6.83], [0.78, 2.95, 9.99], [6.2, 8.76, 2.33], [3.71, 3.77, 3.14], [8.82, 7.22, 1.84], [0.37, 7.95, 3.12]], "B": [[2.58, 0.04, 1.53], [6.98, 6.85, 9.14], [4.7, 2.28, 8.16], [3.7, 7.3, 0.39], [3.09, 3.34, 1.03], [6.5, 8.01, 6.25], [1.4, 9.03, 9.5], [2.15, 8.36, 0.24], [8.11, 0.53, 7.64], [1.18, 0.98, 4.19], [9.07, 8.62, 9.12], [4.03, 6.41, 6.64], [2.14, 4.84, 9.42], [3.63, 3.39, 7.33], [1.24, 5.75, 0.06], [5.19, 8.27, 0.28], [4.09, 7.39, 8.27], [2.74, 10.52, 8.55]], "Ni": [[5.84, 9.54, 4.86], [7.22, 5.1, 3.19], [3.84, 4.67, 5.78], [1.73, 3.89, 7.66], [2.62, 1.64, 7.73], [4.45, 0.66, 2.2], [0.29, 7.59, 10.7], [5.46, 6.49, 5.15], [3.59, 9.05, 9.69], [9.33, 9.8, 7.38], [10.58, 0.9, 5.82], [8.04, 7.61, 7.53], [3.77, 5.24, 8.25], [7.16, 8.04, 10.68], [2.4, 6.95, 9.47], [3.26, 5.15, 0.22], [2.35, 8.8, 7.64], [4.52, 8.29, 6.5], [10.37, 9.87, 9.94], [4.18, 0.8, 9.41], [2.08, 0.09, 5.79], [5.81, 8.56, 8.74], [9.58, 1.26, 8.83], [1.88, 8.39, 5.21], [10.15, 5.43, 0.6], [2.1, 6.85, 1.54], [1.88, 0.29, 10.33], [5.09, 6.57, 9.91], [1.03, 9.6, 1.27], [0.29, 5.48, 9.06], [0.83, 10.74, 8.07], [3.62, 9.1, 1.41], [2.26, 10.23, 3.39], [6.04, 2.54, 3.37], [6.87, 9.8, 7.12], [8.94, 6.69, 9.6], [0.0, 7.98, 8.23], [6.41, 1.27, 8.5], [8.08, 1.04, 2.62], [5.9, 6.41, 7.54], [7.89, 10.16, 9.32], [2.13, 1.74, 2.47], [0.01, 2.43, 3.58], [3.46, 3.18, 9.61]], "P": [[3.68, 9.69, 4.97], [0.43, 2.08, 7.6], [5.66, 4.43, 4.48], [9.53, 5.94, 7.58], [6.25, 0.37, 3.43], [3.43, 1.55, 0.49], [0.43, 9.45, 6.36]]}}, "density": {"method": "The volume that VASP's r²SCAN gave after the learned potential's quench.", "known_error": "Against 31 measured amorphous metals it was 3% high on average, and its root-mean-square error in a change was 9%.", "g_per_cm3": 12.1}, "resistivity": {"method": "Calculated by the Kubo–Greenwood formula, in r²SCAN without spin, by our plane-wave PAW DFT code, at 500 eV on a shifted 3×3×3 mesh. The formula's delta function is broadened to a half-width of 0.1 eV at 1/e of its height. The conductivity is averaged over the axes. The structure is VASP's relaxed one, with no thermal motion, so the temperature enters only by the Fermi function. Spin–orbit coupling, localisation beyond the cell, and a real sample's impurities, voids and surfaces are left out.", "known_error": "It narrowly missed our bar on 93 measured amorphous metals with under 40% of Mn, Fe and Co. It was about 10% low on average, and the root-mean-square error of the logarithm was 26% (32% among films), against 53% for one constant. By a split made afterwards, the 71 that are based on transition metals give 21% against 28%, with 83% of clearly different pairs in the right order, where our bar is 85%. All ten that measure over 300 µΩ cm came out at 0.4 to 0.7 of that. Only one of the 93 held nitrogen, and none was a boride or phosphide of an early transition metal.", "at_300_k_microohm_cm": 136.0, "at_other_broadenings_microohm_cm": {"0.05 eV": 146.0, "0.2 eV": 134.0, "0.4 eV": 136.0}, "notes_on_the_results": {"cautions": ["Among the checked alloys that were calculated at 100 to 200 µΩ cm, one constant did as well as this method (22%), so a small difference from another such alloy may not be real."]}}, "density_of_states": {"method": "Our sums over the same levels, in r²SCAN without spin, by our plane-wave PAW DFT code, each broadened by exp(−x²/s²) with s = 0.15 eV, and counting both spins.", "known_error": "It wasn't checked against measurements. A measured Sommerfeld coefficient is larger than the bare one, by the electrons' coupling to vibrations and spins.", "at_the_fermi_level_per_ev_and_atom": 0.42}, "run_times": ["r²SCAN ground state and Kubo–Greenwood sums in our DFT code (100 atoms): 220 s on 16 vCPUs (AMD EPYC)."]}